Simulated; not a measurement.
{"formula": "Ni5O8", "space_group": "R-3m", "property": "electronic permittivity and Born charges", "method": {"name": "HSE06 perturbation theory, with the ions held, on the structure from r²SCAN+U (U = 2.4 eV on Ni), in its magnetic order", "program": "dft", "known_error": "In our tests of HSE06 on 15 magnetic insulators, beside four in which it gave no value or didn't finish, the electronic permittivity was typically 6% from the measured one, and no crystal's mean error was much over 10%, except in two compounds of Eu, whose values were 20 and 51% too high."}, "notes": ["The indices and the reflectance, at normal incidence, hold well below the gap and above the vibrations, and the polarisability is by Clausius and Mossotti's relation. A single permittivity is a mean over directions, and the single index and the reflectance follow from the mean electronic permittivity. The principal indices are listed lowest first, and the birefringence is their spread.", "Tensors have x along a and y in the plane of a and b, and a Born tensor is that of the atom at its site's listed position, with a row for each direction of the field. An element's sites are numbered in the structure's order.", "The structure's stability wasn't tested in HSE06.", "The remaining notes are on the crystal's structure and ground state.", "In our tests on oxides of divalent Mn or Ni, the gap in r²SCAN with a U was mostly too narrow, by up to 1.8 eV.", "r²SCAN+U can choose the wrong magnetic order, or give one to a crystal that really has none."], "caution": "Some of these results are doubtful; see the notes after them.", "values": {"electronic_permittivity": 7.14, "refractive_index": 2.67, "principal_refractive_indices": [2.014, 2.947, 2.947], "birefringence": 0.933, "reflectance_below_the_gap": 0.207, "electronic_polarisability_Å3_per_formula_unit": 21.4, "electronic_permittivity_tensor": [[8.68, 0, 0], [0, 8.68, 0], [0, 0, 4.06]], "born_charges_e": [{"site": "Ni1", "mean": 2.11, "tensor": [[1.35, 0, 0], [0, 1.35, 0], [0, 0, 3.64]]}, {"site": "Ni2", "mean": 2.01, "tensor": [[2.62, 0, 0], [0, 2.62, 0], [0, 0, 0.77]]}, {"site": "Ni3", "mean": 3.26, "tensor": [[2.78, 0, 0], [0, 6.19, -1.13], [0, -0.45, 0.81]]}, {"site": "O1", "mean": -1.85, "tensor": [[-2.66, 0, 0], [0, -2.66, 0], [0, 0, -0.23]]}, {"site": "O2", "mean": -1.7, "tensor": [[-1.54, -0.83, -0.27], [-0.83, -2.5, 0.16], [-0.12, 0.07, -1.06]]}]}, "structure": {"cell": {"a": 5.65, "c": 14.461}, "sites": [["Ni", "3a", 0, 0, 0], ["Ni", "3b", 0, 0, 0.5], ["Ni", "9d", 0.5, 0, 0.5], ["O", "6c", 0, 0, 0.2322], ["O", "18h", 0.1537, 0.8463, 0.0973]], "relaxed_in": "r²SCAN+U (U = 2.4 eV on Ni)", "starting_structure": "a calculated one, made by putting other elements into a structure from the Materials Project or the Crystallography Open Database and relaxing it with the learned potential PET-OMat"}, "ground_state": {"method": "r²SCAN+U", "program": "dft", "energy_above_hull_meV_per_atom": 59, "magnetic_order": "ferrimagnetic"}, "notes_on_the_results": {"notes": ["Where the gap without exact exchange is narrow or closed, as it is here, HSE06's electronic permittivity can be far off.", "The remaining notes are on the crystal's structure and ground state.", "Its opposed Ni moments are equal, as in an antiferromagnet, and it counts as ferrimagnetic only because no symmetry relates their sites."]}, "run_times": {"this_property": ["HSE06 single point (13 atoms, 4×4×4 k-mesh, spin-polarised): 22 s on 16 vCPUs (AMD EPYC).", "HSE06 DFPT permittivity and Born charges with their ground state (13 atoms, 4×4×4 k-mesh, 6×6×6 k-mesh for the field's response in a reduced basis, 3×3×3 k-mesh for the exact exchange in that response, spin-polarised): 16 min on 32 vCPUs (AMD EPYC).", "Together these used 8.8 vCPU-hours."]}}